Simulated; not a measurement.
{"formula": "Gd3Al4CmO12", "space_group": "Pm", "property": "band gap", "method": {"name": "HSE06, without phonons or spin–orbit coupling, but for the values that name the coupling", "program": "dft", "known_error": "We have no test on such magnets, and in our tests on four magnetic dioxides of actinides HSE06 missed the measured gap by 0.3 eV on average."}, "notes": ["Whether the gap is direct is left open, since the calculated cell is nearly 2 copies of a smaller one, whose bands it folds together.", "That is with the moments along c, and is only an estimate, since a magnet's band edges may be other states in the two methods.", "The remaining notes are on the crystal's structure and ground state.", "Nearly all the compounds of Cm from which the hull is built are copies of like elements' compounds, so a missing competing phase is likelier than usual.", "r²SCAN can choose the wrong magnetic order, or give one to a crystal that really has none."], "structure": {"cell": {"a": 5.266, "b": 7.464, "c": 5.308, "beta": 90.09}, "sites": [["Gd", "1a", 0, 0, 0], ["Gd", "1a", 0.484, 0, 0.4984], ["Gd", "1b", 0.5, 0.5, 0.4248], ["Al", "2c", 0.4914, 0.2487, 0.9618], ["Al", "2c", 0.9912, 0.2488, 0.4625], ["Cm", "1b", 0.9829, 0.5, 0.9295], ["O", "1a", 0.5655, 0, 0.9457], ["O", "1a", 0.9184, 0, 0.4489], ["O", "1b", 0.0647, 0.5, 0.4712], ["O", "1b", 0.4246, 0.5, 0.9778], ["O", "2c", 0.2092, 0.21, 0.7446], ["O", "2c", 0.2729, 0.2101, 0.2441], ["O", "2c", 0.7074, 0.2882, 0.6775], ["O", "2c", 0.7714, 0.285, 0.1815]], "relaxed_in": "r²SCAN", "starting_structure": "a guess, made by putting other elements into another crystal's structure, with its cell estimated from like compounds, by learned potentials and a fit to DFT's volumes"}, "values": {"band_gap_eV": 6.26, "gap_type": null, "least_direct_gap_eV": null, "band_gap_with_spin_orbit_eV": 5.6}, "ground_state": {"method": "r²SCAN", "program": "dft", "energy_above_hull_meV_per_atom": 2, "band_gap_eV": 3.91, "band_gap_with_spin_orbit_eV": 3.25, "magnetic_order": "ferrimagnetic"}, "notes_on_the_results": {"notes": ["The gap with spin–orbit coupling is HSE06's, less the 0.66 eV that the coupling takes from the gap in r²SCAN on this structure."]}, "run_times": {"this_property": ["HSE06 single point with band energies (20 atoms, 24 k-points, bands at 5 k-points, spin-polarised): 1.9 min on 16 vCPUs (AMD EPYC)."]}}